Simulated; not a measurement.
{"conductor": "RhAl (CsCl type)", "boundary": "Σ21 (4-21)[11-2] symmetric tilt boundary", "disorientation_deg": 44.4, "series": ["The resistance of grain boundaries in RhAl (CsCl type): symmetric tilt about [11-2]", "The resistance of the Σ21 (4-21)[11-2] symmetric tilt boundary in cubic conductors"], "method": "Landauer transmission at zero bias between two semi-infinite perfect crystals, from plane-wave PAW DFT in our DFT code, in r²SCAN, PBEsol and LAK (the meta-GGA of Lebeda, Aschebrock and Kümmel), all on one structure. The junction's potential comes from a slab of 292 atoms, with about 15 Å or more of each crystal, k-points that span 57 Å or more, Fermi–Dirac occupations at 300 K and no search for lower electronic states. Each crystal's potential comes from a bulk run of its own. The plane waves fade out smoothly around 450 eV in r²SCAN, 360 eV in PBEsol and 570 eV in LAK. The conductance per area, G, is averaged over the electrons' energies at 300 K, with the atoms at rest, and is summed over 574 inequivalent k-points in r²SCAN, which the program refined. With G₁ and G₂ the perfect crystals' ballistic conductances, the specific resistance is 1/G − (1/G₁ + 1/G₂)/2, a formula that takes the arriving electrons' directions to be randomised. 1 fΩ m² is 10⁻¹⁵ Ω m². In r²SCAN, PBEsol and LAK we left out the program's second self-consistent run, at 300 K and on refined k-points.", "structure_found_by": "The clean boundary is flat, ordered and at 0 K. 2,088 trials on interatomic potentials, ranked by the learned potential PET-MAD, proposed its forms, at the crystal's own composition. r²SCAN relaxed the best in a periodic bicrystal, whose boundaries are about 12 Å apart, and this is the lowest that ended soundly, or the simplest that ties with it. It was then set between two perfect crystals at r²SCAN's lattice, which were held at the offset of that bicrystal's grains, and r²SCAN relaxed the 18 Å between them again, in a slab with about 7 Å or more of each.", "tests": "On 15 ordered grain boundaries in 11 conductors, 25 Å of each crystal in the slab changed the resistance by at most 0.5%. Relaxing a region about 10 Å thicker around each of those boundaries changed its resistance by at most 2%. As a second code, SIESTA with TBtrans repeated 200 of our smaller ordered boundaries in PBEsol, on the same structures and by the same formula. Of those, 95 had a guest, and 183 were drawn at random. It gave no result on 2 more. Our DFT code's whole resistance differed from SIESTA's by a median 1.3%, and by at most 20%.", "lab_check": "We found no usable measurement of the resistance of a boundary or fault in such a compound. On elemental metals' clean boundaries this method missed its lab check, as in earlier studies, since real polycrystals resisted up to several times as much.", "doubts": ["Some of these results are doubtful; see the notes after them."], "results": {"r²SCAN": {"specific_resistance_fOhm_m2": 3.91, "conductance_per_fOhm_m2": 0.1609, "perfect_crystal's_ballistic_conductance_per_fOhm_m2": 0.434, "percent_of_channels_reflected": 62.9, "program's_estimate_of_the_k_sum's_error_in_the_conductance_percent": 0.7}, "PBEsol": {"specific_resistance_fOhm_m2": 3.73, "conductance_per_fOhm_m2": 0.167, "perfect_crystal's_ballistic_conductance_per_fOhm_m2": 0.443, "percent_of_channels_reflected": 62.3, "program's_estimate_of_the_k_sum's_error_in_the_conductance_percent": 0.7}, "LAK": {"specific_resistance_fOhm_m2": 4.21, "conductance_per_fOhm_m2": 0.1516, "perfect_crystal's_ballistic_conductance_per_fOhm_m2": 0.419, "percent_of_channels_reflected": 63.8, "program's_estimate_of_the_k_sum's_error_in_the_conductance_percent": 0.7}}, "range_across_methods_as_percent_of_their_mean": 12.0, "resistivity_that_one_such_boundary_across_a_line_every_10_nm_would_add_uOhm_cm": {"r²SCAN": 39.1, "PBEsol": 37.3, "LAK": 42.1}, "copper_calculated_likewise": {"boundary": "Σ5 (210)[001] symmetric tilt boundary", "specific_resistance_fOhm_m2": {"r²SCAN": 0.142, "PBEsol": 0.14, "LAK": 0.146}, "this_boundary's_over_that": {"r²SCAN": 28, "PBEsol": 27, "LAK": 29}}, "the_boundary": {"about": "In r²SCAN, for the clean boundary in the periodic bicrystal. A bond joins unlike atoms within 3.22 Å. An atom is disturbed if its neighbours lie, as a root mean square, over a tenth of the shortest bond from their places in either grain.", "lattice_constants_A": [2.979, 2.979, 2.979], "energy_J_m2": 1.694, "excess_volume_A3_per_A2": 0.46, "repeat's_area_A2": 81.3, "the_boundary's_plane_is": "no mirror or glide plane", "disturbed_atoms_per_nm2": 34.4, "net_bonds_missing_per_nm2": 13.5, "shortest_distances_A": {"bicrystal": {"Al–Al": 2.61, "Al–Rh": 2.36, "Rh–Rh": 2.47}, "bulk": {"Al–Al": 2.98, "Al–Rh": 2.58, "Rh–Rh": 2.98}}}, "its_electrons": {"method": "r²SCAN", "percent_reflected_at_0.15_eV_below_the_Fermi_level_at_it_and_0.15_eV_above": [62, 63, 65], "least_and_most_Bader_charge_e": {"between_the_crystals": {"Rh": [-2.67, -1.75], "Al": [1.65, 2.15]}, "in_the_lower_crystal": {"Al": 2.15, "Rh": -2.15}}}, "structure": {"repeat_in_the_plane_A": [[10.9439, -5.5723, 0.0], [3.648, 5.5723, 0.0]], "lower_crystal": {"fills_the_heights_below_A": 3.133, "vectors_A": [[-3.648, 5.5723, 0.0], [-3.648, -5.5723, 0.0], [-2.432, 1.5921, 0.65]], "atoms_A": [["Rh", 2.42, -1.658, 5.245], ["Al", 2.42, 0.73, 6.22]]}, "atoms_between_A": [["Rh", 13.363, -0.857, 3.295], ["Rh", 6.078, -0.863, 3.302], ["Al", 1.204, -0.062, 3.619], ["Al", 8.506, -0.066, 3.625], ["Rh", 10.937, 0.735, 3.951], ["Rh", 3.647, 0.732, 3.934], ["Al", 9.717, -4.038, 4.281], ["Al", 6.088, 1.527, 4.263], ["Rh", 8.509, 2.32, 4.594], ["Rh", 12.148, -3.241, 4.583], ["Al", 7.292, -2.452, 4.942], ["Al", 3.642, 3.131, 4.915], ["Rh", 6.088, 3.916, 5.229], ["Rh", 9.72, -1.65, 5.25], ["Al", 4.883, -0.868, 5.567], ["Al", 12.15, -0.848, 5.588], ["Rh", 3.631, 5.521, 5.866], ["Rh", 7.302, -0.063, 5.906], ["Al", 2.439, 0.741, 6.192], ["Al", 9.734, 0.742, 6.24], ["Rh", 4.889, 1.531, 6.509], ["Rh", 8.508, -4.03, 6.57], ["Al", 7.316, 2.316, 6.911], ["Al", 10.928, -3.222, 6.899], ["Rh", 2.428, 3.137, 7.147], ["Rh", 6.084, -2.459, 7.208], ["Al", 4.879, 3.937, 7.486], ["Al", 8.515, -1.646, 7.555], ["Rh", 3.693, -0.859, 7.797], ["Rh", 10.938, -0.836, 7.855], ["Al", 13.364, -0.039, 8.207], ["Al", 6.106, -0.075, 8.229], ["Rh", 1.216, 0.753, 8.372], ["Rh", 8.552, 0.727, 8.51], ["Al", 3.726, 1.55, 8.723], ["Al", 10.936, 1.544, 8.942], ["Rh", 6.114, 2.363, 9.142], ["Rh", 9.72, -3.184, 9.199], ["Al", 12.144, -2.374, 9.495], ["Al", 4.92, -2.463, 9.624], ["Rh", 3.672, 3.935, 9.67], ["Rh", 7.354, -1.646, 9.832], ["Al", 2.565, -0.866, 10.005], ["Al", 9.735, -0.885, 10.371], ["Rh", 4.919, -0.003, 10.456], ["Rh", 12.166, -0.023, 10.478], ["Al", 10.95, -4.743, 10.644], ["Al", 7.343, 0.805, 10.69], ["Rh", 2.488, 1.55, 10.737], ["Rh", 9.804, 1.469, 11.239], ["Al", 4.829, 2.238, 11.892], ["Al", 8.551, -3.245, 11.972], ["Al", 2.57, 3.956, 11.976], ["Rh", 11.038, -2.435, 11.978], ["Rh", 7.342, 3.108, 11.971], ["Rh", 4.946, 4.837, 11.988], ["Al", 6.155, -1.627, 12.019], ["Rh", 2.521, 1.634, 13.208], ["Al", 7.467, 0.953, 13.288], ["Al", 10.985, -4.668, 13.313], ["Rh", 12.159, 0.095, 13.413], ["Rh", 4.972, 0.106, 13.488], ["Al", 9.766, -0.679, 13.495], ["Al", 2.615, -0.763, 13.939], ["Rh", 7.402, -1.446, 14.159], ["Rh", 3.677, 4.039, 14.296], ["Al", 4.949, -2.309, 14.39], ["Al", 12.151, -2.268, 14.44], ["Rh", 9.72, -3.059, 14.71], ["Rh", 6.158, 2.481, 14.821], ["Al", 10.939, 1.695, 14.925], ["Al", 3.762, 1.67, 15.224], ["Rh", 8.605, 0.902, 15.486], ["Rh", 1.237, 0.875, 15.574], ["Al", 13.374, 0.094, 15.719], ["Al", 6.148, 0.076, 15.741], ["Rh", 10.959, -0.696, 16.059], ["Rh", 3.717, -0.72, 16.162], ["Al", 8.553, -1.502, 16.401], ["Al", 4.904, 4.061, 16.461], ["Rh", 6.128, -2.31, 16.749], ["Rh", 2.442, 3.264, 16.8], ["Al", 10.944, -3.087, 17.028], ["Al", 7.343, 2.453, 17.055], ["Rh", 8.534, -3.895, 17.369], ["Rh", 4.912, 1.665, 17.446], ["Al", 9.769, 0.878, 17.718], ["Al", 2.458, 0.876, 17.76], ["Rh", 10.949, -5.493, 18.076], ["Rh", 7.327, 0.07, 18.07], ["Al", 12.173, -0.713, 18.344], ["Al", 4.913, -0.735, 18.387], ["Rh", 6.112, 4.051, 18.726], ["Rh", 9.753, -1.516, 18.696], ["Al", 3.663, 3.265, 19.031], ["Al", 7.322, -2.317, 19.009], ["Rh", 8.538, 2.457, 19.358], ["Rh", 12.168, -3.107, 19.364], ["Al", 6.112, 1.661, 19.689], ["Al", 9.741, -3.907, 19.659], ["Rh", 10.965, 0.868, 20.0], ["Rh", 3.669, 0.866, 20.018], ["Al", 8.533, 0.067, 20.325], ["Al", 1.227, 0.073, 20.326], ["Rh", 13.387, -0.723, 20.651], ["Rh", 6.102, -0.73, 20.658], ["Al", 10.96, -1.524, 20.978], ["Al", 3.668, -1.524, 20.986]], "upper_crystal": {"fills_the_heights_above_A": 21.141, "vectors_A": [[3.648, -5.5723, 0.0], [3.648, 5.5723, 0.0], [2.432, -1.5921, 0.65]], "atoms_A": [["Rh", 12.172, 1.658, 17.404], ["Al", 12.172, -0.73, 18.379]]}}, "notes_on_the_results": {"doubts": ["In the transmission's longer slab r²SCAN leaves a force of 0.12 eV/Å on a relaxed atom."]}, "run_times": ["r²SCAN relaxation between two leads, in our DFT code (196 atoms): 15 s on one H200.", "r²SCAN transmission in our DFT code (292 atoms): 537 s on one H100.", "PBEsol transmission in our DFT code (292 atoms): 557 s on one H100.", "LAK transmission in our DFT code (292 atoms): 680 s on one H100."]}